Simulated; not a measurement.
{"reaction": "B(NMe2) → B + NMe2", "what": "Loss of NMe2 from (dimethylamido)boron as a radical, in the gas", "ligands": {"NMe2": "dimethylamido"}, "about": "Each species is calculated as one uncharged molecule in vacuum, in its lowest form found, whatever its form in a real solid, liquid or vapour. Molecules are chosen to fill series, and some have never been made.", "series": ["Loss of NMe2 from M(NMe2) as a radical, in the gas", "Loss of X from BX as a radical, in the gas", "Loss of NMe2 from B(NMe2)ₙ as a radical, in the gas"], "method": {"program": "The DFT code, in Gaussian basis sets, with all electrons and scalar relativity (X2C).", "structures": "Shapes, conformers and spins were searched with the learned potential OrbMol-v2. The lowest few of each spin were then relaxed in PBE0-D3(BJ), which also gave the harmonic vibrations. That used x2c-TZVPPall on C and H, and the energies' basis on other atoms.", "energies": "Single points on those structures, each with a search for lower electronic states, in x2c-TZVPPall (quadruple zeta from K on) with added diffuse functions, and with no counterpoise correction. Open shells are unrestricted, and so is a singlet where that lowers it. Each species has the spin that is lowest in ωB97M-V, which is the main method. ωB97M(2) is a double hybrid.", "CCSD(T)": "On restricted Hartree–Fock orbitals, in x2c-TZVPPall, plus MP2's change on going to x2c-QZVPPall with added diffuse functions. Hf to Hg instead have cc-pwCVTZ-PP and cc-pwCVQZ-PP, with core potentials. The valence is correlated, with any shells just under it, and the rest is frozen. It isn't extrapolated to a complete basis.", "thermal_terms": "An ideal gas at 1 bar, of rigid rotors with PBE0-D3(BJ)'s unscaled harmonic vibrations. The entropy of modes under about 100 cm⁻¹ is damped by Grimme's formula. Only one conformer counts, so entropies and free energies of floppy molecules are rough. All the methods share these terms, and the spin–orbit shift.", "charges_and_bond_orders": "Intrinsic charges and spin populations come from the DFT code's own form of intrinsic atomic orbitals, and bond orders are Wiberg–Mayer indices in similar orbitals.", "spin_orbit_coupling": "Only degenerate radicals' first-order lowering is counted, from their PBE0 orbitals, or for a free atom from the DFT code's built-in PBE atom."}, "check_against_measurements": "This reaction counts as unchecked, as the check had too few cases like it. On 36 measured main-group bond enthalpies (nearly all to H, halogens or alkyls, and none of them to Ga or In), ωB97M-V is off by a mean of 10 kJ/mol (3.1%), and passes the marks that were set beforehand.", "check_of_the_search": "Of 139 random reactions that were searched again, with 2.5 times the effort and other random starts, 0 of 263 species and 2 of 32 saddles came out over 4 kJ/mol lower. The largest fall in a barrier was 41 kJ/mol (13%). The reaction enthalpies moved by a mean of 0.1 kJ/mol (0.04%). That leaves out 1 whose repeat hadn't ended.", "products_less_reactants": {"enthalpy_at_298_K_kJ_per_mol": {"ωB97M-V": 512.9, "PBE0-D3(BJ)": 498.8, "r²SCAN-D4": 485.7, "ωB97M(2)": 512.5, "CCSD(T)": 496.3}, "agreement": "The 5 values agree on its sign. They span 27 kJ/mol, or 5% of ωB97M-V's.", "its_parts_kJ_per_mol": {"ωB97M-V electronic energy": 525.6, "spin–orbit shift": -0.1, "PBE0-D3(BJ) zero-point energy": -17.3, "heating to 298 K": 4.8}, "PBE0-D3(BJ)_entropy_at_298_K_J_per_mol_K": 144, "ωB97M-V_Gibbs_energy_at_1_bar_kJ_per_mol": {"298 K": 470, "500 K": 441, "700 K": 413}, "D3(BJ)_dispersion's_part_of_PBE0's_value_kJ_per_mol": 5.5}, "the_broken_bond_in_PBE0-D3(BJ)": {"ligand": "NMe2", "distances_Å": {"B–N": 1.371}, "bond_order": 1.47, "relaxed_force_constant_N_per_m": 667, "ligand's_intrinsic_charge_e": 0.0, "ligand's_Bader_charge_e": -0.76, "electronic_energy_to_part_the_unrelaxed_fragments_kJ_per_mol": 516, "their_relaxation_afterwards_kJ_per_mol": {"the rest": 0, "the ligand": -6}}, "ceilings_on_the_rate": {"method": "A rough ceiling, as no path was searched: the equilibrium constant, times the rate at which the two products would rejoin if every collision of hard spheres 5 Å across did so, and at most kT/h. A barrier to rejoining, a change of spin or the need to line up makes the real rate lower, perhaps by powers of ten. It's the forward rate alone, in the high-pressure limit, so a small molecule at a reactor's pressure can be far slower, and a surface far faster. The rates aren't checked against measurements, and an error of 10 kJ/mol changes one 8-fold at 300 °C. The methods share their entropies, whose error can be tenfold too, and isn't in the spread.", "200 °C": {"log10_of_the_rate_per_s": {"ωB97M-V": -39.0, "PBE0-D3(BJ)": -37.5, "r²SCAN-D4": -36.0, "ωB97M(2)": -39.0, "CCSD(T)": -37.2}, "spread_across_methods_in_powers_of_ten": 3.0, "in_ωB97M-V": {"set_by": "the products' parting", "ΔH_kJ_per_mol": 514, "log10_of_the_prefactor_of_exp(−ΔH/RT)_per_s": 17.7}}, "300 °C": {"log10_of_the_rate_per_s": {"ωB97M-V": -29.2, "PBE0-D3(BJ)": -27.9, "r²SCAN-D4": -26.7, "ωB97M(2)": -29.2, "CCSD(T)": -27.7}, "spread_across_methods_in_powers_of_ten": 2.5, "in_ωB97M-V": {"set_by": "the products' parting", "ΔH_kJ_per_mol": 514, "log10_of_the_prefactor_of_exp(−ΔH/RT)_per_s": 17.7}}, "400 °C": {"log10_of_the_rate_per_s": {"ωB97M-V": -22.3, "PBE0-D3(BJ)": -21.2, "r²SCAN-D4": -20.2, "ωB97M(2)": -22.3, "CCSD(T)": -21.0}, "spread_across_methods_in_powers_of_ten": 2.1, "in_ωB97M-V": {"set_by": "the products' parting", "ΔH_kJ_per_mol": 515, "log10_of_the_prefactor_of_exp(−ΔH/RT)_per_s": 17.6}}}, "species": [{"species": "B(NMe2)", "name": "(dimethylamido)boron", "formula": "C2H6BN", "spin": "singlet", "spins_tried": ["singlet", "triplet"], "starts_relaxed": {"by the learned potential": 22, "by DFT, until clearly higher": 2}, "in_PBE0-D3(BJ)": {"bonds_to_the_centre": [{"ligand": "NMe2", "count": 1, "distances_Å": {"B–N": 1.371}, "bond_order": 1.47, "relaxed_force_constant_N_per_m": 667, "ligand's_intrinsic_charge_e": 0.0}], "centre's_charge_e": {"intrinsic": 0.0, "Bader": 0.76}, "dipole_moment_D": 4.16, "highest_filled_level_eV": -6.12, "orbital_gap_eV": 5.12, "zero_point_energy_kJ_per_mol": 220.0, "entropy_at_298_K_J_per_mol_K": 289, "strongest_harmonic_infrared_bands_[cm⁻¹,km/mol]": [[1120, 64], [1444, 51], [1574, 125], [3033, 70], [3096, 39]], "atoms_Å": "B 0.000 0.000 0.000; C 0.708 2.160 -0.937; N 0.299 0.779 -1.088; C 0.219 0.257 -2.436; H 0.009 2.825 -1.450; H 0.726 2.423 0.121; H 1.708 2.311 -1.351; H -0.098 -0.786 -2.407; H 1.194 0.311 -2.927; H -0.505 0.825 -3.025"}}, {"species": "B", "name": "boron atom", "formula": "B", "spin": "doublet", "⟨S²⟩_in_ωB97M-V": 0.751, "spins_tried": ["doublet", "quartet"], "in_PBE0-D3(BJ)": {"centre's_intrinsic_spin_population": 1.0, "dipole_moment_D": 0.0, "highest_filled_level_eV": -5.36, "orbital_gap_eV": 2.91, "zero_point_energy_kJ_per_mol": 0.0, "entropy_at_298_K_J_per_mol_K": 153, "atoms_Å": "B 0.000 0.000 0.000"}}, {"species": "NMe2", "name": "dimethylaminyl radical", "formula": "C2H6N", "smiles": "C[N]C", "spin": "doublet", "⟨S²⟩_in_ωB97M-V": 0.754}], "run_times": ["search over shapes, conformers and spins, with the learned potential OrbMol-v2, 2 runs (9 to 10 atoms): 11 to 21 s each on 4 vCPUs (AMD EPYC).", "PBE0-D3(BJ) relaxations and vibrations, in the DFT code, 3 runs (1 to 10 atoms): 5 to 57 s each on 4 vCPUs (AMD EPYC).", "single points in four functionals, with PBE0's charges and bond orders, in the DFT code, 3 runs (1 to 10 atoms): 4 to 63 s each on 4 vCPUs (AMD EPYC).", "CCSD(T) in a triple-zeta basis, and MP2 in a quadruple-zeta one, in the DFT code, 2 runs (9 to 10 atoms): 18 to 28 s each on 8 vCPUs (AMD EPYC).", "CCSD(T) in a triple-zeta basis, and MP2 in a quadruple-zeta one, in the DFT code (1 atoms): 6 s on 4 vCPUs (AMD EPYC).", "PBE0-D3(BJ) single points of the two unrelaxed fragments, in the DFT code (1 atoms): 6 s on 4 vCPUs (AMD EPYC)."]}